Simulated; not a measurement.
{"formula": "ZnSO4", "space_group": "Pnma", "property": "point defect", "of": {"defect": "interstitial H"}, "method": {"name": "HSE06 supercell at one k-point, with the atoms held where r²SCAN left them after a search in PBEsol, and corrected for its size", "program": "VASP 6.6.1, with our DFT code for the band gap and the permittivities, and pydefect 0.10.1 for the correction"}, "notes": ["Only its likeliest places were calculated, so a lower one may have been missed. Only the nearest neighbours are listed, so longer bonds may be left out.", "The remaining notes are on the crystal's structure and ground state.", "The gap in r²SCAN is typically 20 to 30% too narrow, by our tests."], "caution": "Some of these results are doubtful; see the notes after them.", "structure": {"cell": {"a": 8.615, "b": 6.678, "c": 4.763}, "sites": [["Zn", "4a", 0, 0, 0], ["S", "4c", 0.1785, 0.25, 0.4709], ["O", "4c", 0.1261, 0.25, 0.7676], ["O", "4c", 0.353, 0.25, 0.453], ["O", "8d", 0.125, 0.0663, 0.3331]], "relaxed_in": "r²SCAN", "starting_structure": "a measured one from the Crystallography Open Database"}, "values": {"host_band_gap_eV": 6.23, "stable_charges": [1, -1], "transition_levels": [{"charges": "+1/-1", "above_valence_band_eV": 4.72, "below_conduction_band_eV": 1.51}]}, "ground_state": {"method": "r²SCAN", "program": "our DFT code", "energy_above_hull_meV_per_atom": 0, "magnetic_order": "none"}, "notes_on_the_results": {"notes": ["By its imaginary polar vibration the perfect crystal would distort at 0 K, and these numbers are for the undistorted form.", "Charges from +1 to −1 were calculated, in a supercell of 96 atoms whose images lie 10.9 Å apart. There, at one mean-value k-point, away from Γ, VASP relaxed eleven defect structures with PBEsol, and then, with r²SCAN, the best at each charge that the defect held. A relaxation stops, often at its first step in the second functional, once it is predicted to gain under 4 meV more in the first or 8 meV in the second, and that gain is counted. One that runs out of steps may have up to 50 meV left. The size correction (after Kumagai and Oba) uses a static permittivity taken as 9 to 59 by axis. In our DFT code's perturbation theory with r²SCAN a polar vibration is imaginary, at 43i cm⁻¹, so the crystal has no static permittivity of its own, and that vibration is taken as real and very soft.", "VASP then ran HSE06 on three of the defect's structures and on the perfect cell, with the atoms held. Those are the states that were stable in r²SCAN or might become so, and the hybrid hasn't tested any other charge. The valence-band top is the perfect cell's highest level, moved by r²SCAN's step from its k-point to the true top, and the gap of 6.2 eV is HSE06's by our DFT code.", "As the Fermi level rises through the gap, the defect's charge goes from +1 to −1. (+1/−1) lies 4.72 eV above the valence-band top and 1.51 eV below the conduction-band bottom. It takes more than one electron at once (negative U), and there the charge 0 lies 0.32 eV higher.", "Counting from the valence-band top, the study from r²SCAN's energies, in the same gap, has (+1/0) at 4.04 eV; (0/−1) unsettled at 5.06 eV. That study's energy at a charge of 0 isn't plain r²SCAN's, whose self-interaction tends to spread a carrier. The trapped electron's energy is taken from its orbital, as calculated in the same structure without that carrier. Not all of that study's levels are settled.", "At a charge of +1, it has 1 O at 1.04 Å. At a charge of −1, it has 1 S at 1.36 Å.", "At a charge of 0, HSE06 leaves a force of 0.9 eV/Å, net of any in the perfect cell, on an atom of a localised state that misses being stable by 0.32 eV, so that state might gain up to some tenths of an eV by relaxing. With self-interaction taken out, the study in r²SCAN traps an electron 2.19 eV from the conduction-band bottom, at a charge of 0. Methods can differ by half an eV or more on such a carrier, even on one structure.", "HSE06 often makes so wide a gap too narrow, by a few tenths of an eV or, in the widest, by over 2 eV, so levels may lie further from one edge or both than is given, and one just inside the true gap may be missed.", "Another form of this crystal is 2 meV per atom lower, so this one may be unstable to a distortion that this supercell can't hold."], "on_the_method": {"known_error": "This sort of defect wasn't checked systematically, but donors' levels deeper than 0.1 eV were 0.3 eV from measured ones on average, and anion vacancies' 0.5 eV."}}, "run_times": {"this_property": ["Our DFT code, r²SCAN single point (24 atoms, 36 k-points): 9 s on 4 vCPUs (Intel Xeon 6975P-C).", "Our DFT code, HSE06 single point (24 atoms, 24 k-points): 26 s on 16 vCPUs (AMD EPYC).", "Our DFT code, r²SCAN single point with band energies (24 atoms, 90 k-points, bands at 4 k-points): 14 s on 4 vCPUs (Intel Xeon).", "Our DFT code, r²SCAN DFPT Γ-point phonons, permittivity and Born charges with their ground state (24 atoms, 36 k-points, further k-points of its own for the field's response): 46 s on 16 vCPUs (AMD EPYC).", "pydefect, finite-size charge corrections, 16 runs: 2 to 3 s each on 4 vCPUs, summing to 45 s.", "Its runs, timed or not, include those on the perfect crystal, and the semilocal search for the defect's structures."]}}